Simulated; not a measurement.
{"formula": "SrFe2P2", "space_group": "I4/mmm", "property": "surface energy and work function", "of": {"face": "(1 0 1)", "termination": "P, with Fe at 0.38 Å beneath it as cut"}, "method": {"name": "r²SCAN on a slab", "program": "dft", "known_error": "In our r²SCAN tests on four faces of Fe and Ni, work functions were 0.25 to 1.0 eV too low, and Fe's mean surface energy matched measurement; other magnets' are untested."}, "notes": ["The slab was started in the crystal's magnetic order, and no other was tried at the face.", "The surface stress is rough: in our test on one face of a metal, it went from 0.8 to 1.9 N/m with the mesh and the thickness.", "The moments are sizes, for each element's outermost atoms, however deep those lie. Each is within a sphere whose radius is about 0.4 of its atom's shortest bond, so a change in that bond at the face changes the value by that alone.", "The cut breaks 16.5 Sr–P (3.20 to 3.27 Å), 8.3 Fe–Fe (2.68 to 2.76 Å) and 8.3 Fe–P (2.29 Å) bonds per nm², for the two new faces together.", "The slab is bare and stoichiometric. A learned potential (PET-OMat) chose its cut and starting positions, from which r²SCAN relaxed it. A reconstruction may have been missed, and no other thickness was tried.", "The remaining notes are on the crystal's structure and ground state.", "In square sheets of Fe in tetrahedra, r²SCAN gives moments that are too large, and often a gap. Real crystals with such sheets are mostly metals, with smaller moments or, as in FeSe and LiFeAs, no magnetic order.", "r²SCAN can give a metal moments that are too large, or that the real one lacks, and can choose the wrong order."], "caution": "Some of these results are doubtful; see the notes after them.", "values": {"surface_energy_J_per_m2": 1.17, "work_function_eV": 4.59, "tensile_surface_stress_averaged_over_directions_N_per_m": 0.0, "outer_atoms_move_out_from_slab_middle_A": {"P": -0.01}, "moment_within_spheres_of_topmost_atoms_μB": {"Fe": 2.55}, "their_moment_within_spheres_in_the_crystal_μB": {"Fe": 2.43}}, "structure": {"cell": {"a": 3.847, "c": 11.981}, "sites": [["Sr", "2a", 0, 0, 0], ["Fe", "4d", 0, 0.5, 0.25], ["P", "4e", 0, 0, 0.3536]], "relaxed_in": "r²SCAN", "starting_structure": "a calculated one from the Materials Project", "slab": {"atoms": 30, "thickness_A": 11.0, "surface_cell": {"a": 6.6, "b": 7.69, "gamma": 72.5}}}, "ground_state": {"method": "r²SCAN", "program": "dft", "energy_above_hull_meV_per_atom": 0, "magnetic_order": "antiferromagnetic"}, "notes_on_the_results": {"notes": ["Those differ slightly, which adds to the error of any difference between the runs, and can by itself fail a check.", "Another cut of this face gives 1.23 J/m².", "The remaining notes are on the crystal's structure and ground state.", "In its magnetic order, a distortion strains the crystal by up to 1.6%, which is averaged out in the structure that is given."]}, "run_times": {"this_property": ["The learned potential PET-OMat, first guess at the structure, which DFT may not use (10 atoms): 12 s on 4 vCPUs (AMD EPYC).", "The learned potential PET-OMat, screening and relaxations of candidate slabs, 3 runs (at most 96 atoms): from 50 s (1 face) to 1.8 min (12 faces) on 16 vCPUs (AMD EPYC), summing to 3.8 min.", "r²SCAN relaxation in a fixed cell, 4 runs (spin-polarised, cell with vacuum): from 44 s (20 atoms, 49 k-points, 5 steps) to 3.0 min (30 atoms, 30 k-points, 7 steps) on 16 vCPUs (AMD EPYC), summing to 6.2 min.", "r²SCAN single point (20 atoms, 110 k-points, spin-polarised, cell with vacuum): 1.9 min on 16 vCPUs (AMD EPYC).", "r²SCAN single point, 6 runs (spin-polarised): from 29 s (10 atoms, 1,210 k-points) to 2.9 min (30 atoms, 72 k-points, cell with vacuum) on 16 vCPUs (AMD EPYC), summing to 7.3 min.", "Together these used 5.1 vCPU-hours.", "These runs were for 4 cuts of its faces together."]}}